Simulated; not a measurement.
{"formula": "TbNi2P2", "space_group": "I4/mmm", "property": "plasma frequency and Fermi velocity", "method": {"name": "r²SCAN", "program": "Our DFT code and BoltzTraP2 26.3.1", "known_error": "In our tests on 28 metals, its plasma frequencies missed the measured ones by 13% in the median and were mostly too high, most of all in the magnets Fe and FeSn, at 1.7 and 2.6 times the measured."}, "notes": ["BoltzTraP2 interpolated the bands from 638 irreducible k-points. The sums over the Fermi surface are at 300 K, without spin–orbit coupling. The plasma frequency is Drude's, unscreened. All electrons are taken to have one mean free path λ, which isn't calculated. Correlations that make electrons heavier are left out.", "The remaining notes are on the crystal's structure and ground state.", "Tb is calculated as trivalent, with its 4f electrons held in the core, so their moment and levels are left out. Its PAW file is pslibrary's, regenerated with an added f projector that was set by agreement with VASP."], "structure": {"cell": {"a": 3.868, "c": 9.324}, "sites": [["Tb", "2a", 0, 0, 0], ["Ni", "4d", 0, 0.5, 0.25], ["P", "4e", 0, 0, 0.3752]], "relaxed_in": "r²SCAN", "starting_structure": "a measured one from the Crystallography Open Database"}, "values": {"plasma_frequency_eV": 4.34, "rms_fermi_velocity_1e5_m_per_s": 5.62, "resistivity_times_mean_free_path_1e-16_ohm_m2": 15.0, "lowest_plasma_frequency_eV": 4.11, "highest_plasma_frequency_eV": 4.77, "resistivity_times_mean_free_path_along_best_axis_1e-16_ohm_m2": 12.3, "resistivity_times_mean_free_path_along_worst_axis_1e-16_ohm_m2": 16.9}, "ground_state": {"method": "r²SCAN", "program": "our DFT code", "energy_above_hull_meV_per_atom": 0, "magnetic_order_without_4f_moments": "none"}, "repeats": [{"of": "a sum over the Fermi surface", "report": ["Fermi surface at 300 K, on the structure that our DFT code relaxed, by BoltzTraP2 on VASP's bands in r²SCAN without spin–orbit coupling.", "The plasma frequency is 4.10 eV in the ab plane and 4.75 along c, with a root mean square of 4.32. The root-mean-square velocity is 5.60 × 10⁵ m/s.", "With one mean free path for all electrons, the resistivity times that path is 16.9 × 10⁻¹⁶ Ω m² in the ab plane and 12.4 along c, with a harmonic mean of 15.1.", "Each run chooses its own uniform k-mesh, which here has 8,000 points, so part of any difference from another run may be the mesh's.", "The f projector that our DFT code uses for Tb was set by agreement with VASP, so the two codes aren't wholly independent here."], "run_times": {"this_calculation": ["BoltzTraP2, band interpolation and Boltzmann transport, 3 runs (5 atoms, 3 bands): from 6 s (108 irreducible k-points) to 6 s (638 irreducible k-points) on 4 vCPUs (AMD EPYC), summing to 18 s."]}}], "notes_on_the_results": {"notes": ["The plasma frequency is 4.11 eV in the ab plane and 4.77 along c, with a root mean square of 4.34.", "The resistivity times λ is 16.9 × 10⁻¹⁶ Ω m² in the ab plane and 12.3 along c, with a harmonic mean of 15.0."]}, "run_times": {"this_property": ["Our DFT code, r²SCAN single point with band energies, 5 runs (5 atoms, 600 k-points): from 6 s (bands at 108 k-points) to 13 s (bands at 638 k-points) on 4 vCPUs (AMD EPYC), summing to 47 s.", "BoltzTraP2, band interpolation and Boltzmann transport, 3 runs (5 atoms, 3 bands): from 5 s (108 irreducible k-points) to 6 s (638 irreducible k-points) on 4 vCPUs (AMD EPYC), summing to 16 s.", "Together these used 4.2 vCPU-minutes."]}}